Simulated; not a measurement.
{"formula": "FeMoF5", "space_group": "C2/c", "property": "refractive index and optical absorption", "method": {"name": "r²SCAN+U by independent particles, moved to HSE06's gap, without excitons, local fields, phonons or spin–orbit coupling", "program": "dft", "known_error": "We have no test on magnets, and in our tests on 54 other crystals with direct gaps over 1.2 eV, it missed the refractive index measured below the gap by 3% on average."}, "notes": ["In a magnet one shift for all transitions is crude, and those within an ion's own shell, which colour many such crystals, are missing.", "The onsets share the error of HSE06's gap. In our tests on 44 magnetic insulators of 3d metals, HSE06 missed the measured gap, mostly an edge of absorption, by 0.7 eV on average, and was usually too wide.", "The remaining notes are on the crystal's structure and ground state.", "The gap in r²SCAN+U may be too narrow, but a U on Mo or W can also open a gap in a crystal that is really a metal.", "r²SCAN+U can choose the wrong magnetic order, or give one to a crystal that really has none."], "values": {"refractive_index_at_long_wavelengths": 1.56, "electronic_permittivity": 2.42, "refractive_index_at_589_nm": 1.57, "refractive_index_at_589_nm_by_polarisation": {"at 4° from c": 1.55, "nearly perpendicular to the bc plane": 1.58, "along b": 1.59}, "birefringence_at_long_wavelengths": 0.029, "birefringence_at_589_nm": 0.033, "abbe_number": 45, "onset_of_direct_absorption_at_1_per_μm_eV": 4.14, "onset_above_band_gap_eV": 0.45, "onset_of_direct_absorption_at_10_per_μm_eV": 5.2, "direct_absorption_at_589_nm_per_μm": 0, "efficiency_of_an_ideal_solar_cell_0.5_μm_thick_by_direct_absorption_percent": 0.0}, "structure": {"cell": {"a": 8.738, "b": 6.626, "c": 7.745, "beta": 115.49}, "sites": [["Fe", "4e", 0, 0.4954, 0.25], ["Mo", "4a", 0, 0, 0], ["F", "4e", 0, 0.1063, 0.25], ["F", "8f", 0.0197, 0.3049, 0.9648], ["F", "8f", 0.2427, 0.4574, 0.36]], "relaxed_in": "r²SCAN+U (U = 2.5 eV on Fe and 2.7 eV on Mo)", "starting_structure": "a calculated one from the Alexandria database"}, "ground_state": {"method": "r²SCAN+U", "program": "dft", "energy_above_hull_meV_per_atom": 61, "magnetic_order": "ferrimagnetic"}, "notes_on_the_results": {"notes": ["Every transition is moved up by 0.64 eV, which makes the least direct gap 3.81 eV, as in HSE06. The band gap in HSE06 is 3.69 eV, and without a phonon or the flip of a spin nothing is absorbed between the two.", "The transition across r²SCAN+U's least direct gap, at Γ, is forbidden or nearly so: its Kane energy 2|p|²/m is under 0.01 eV. No transition at that point up to 3.0 eV higher has a mean Kane energy of 1 eV.", "Direct absorption that is under 1 per μm, but can still matter in a thick piece, begins at the least direct gap of 3.81 eV.", "Some polarisation reaches 1 per μm at 4.07 eV, and each has done so by 4.73 eV. But they don't all reach it at once until 4.94 eV.", "Up to 11 eV, the mean ε₂, smoothed by 0.1 eV, has peaks of 0.66 at 5.3 eV, 0.46 at 7.1 eV and 2.8 at 10.5 eV."]}, "run_times": {"this_property": ["HSE06 single point with band energies (14 atoms, 45 k-points, bands at 6 k-points, spin-polarised): 55 s on 16 vCPUs (AMD EPYC).", "r²SCAN+U single point with independent-particle optics (14 atoms, 243 k-points, 130 bands, k·p interpolation between the k-points, spin-polarised): 63 s on 16 vCPUs (AMD EPYC).", "r²SCAN+U single point with independent-particle optics (14 atoms, 243 k-points, 1 k-point for the optics, 43 empty bands, spin-polarised): 53 s on 16 vCPUs (AMD EPYC).", "Together these used 46 vCPU-minutes."]}}